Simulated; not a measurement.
{"formula": "BaPtBiAs", "space_group": "Cmcm", "property": "orbital make-up of the electronic states", "method": {"name": "r²SCAN+rVV10, with Löwdin's projections of the states", "program": "our DFT code", "known_error": "In our tests on 61 crystals, our DFT code and VASP agreed within 0.05 eV on a centre and 1 point on a share nine times in ten, but another choice of orbitals often changes a share by 10 to 60% of itself, and typically moves a centre by 0.1 eV, or by 0.3 for an early metal's d and 0.7 for a metal's p."}, "notes": ["Our DFT code projects the states on free atoms' orbitals, made orthogonal by Löwdin's method, and our own script averages over energy, so counts and shares are approximate.", "A shell's centre is the mean energy of the middle 80% of its filled states, over all its element's atoms, and its marks are the means around their 10% and 90% points. Its count includes its share of the bonds, so a formally empty shell has one too.", "Energies are from the Fermi level, and states are counted down to −12 eV, or −17 for Ba 5p, Bi 6s, Bi 6p, As 4s and As 4p. A shell may have gaps between its marks, so its centre is a mean and needn't be a level. Weight in a distant band can pull a mark far out, and the centre too.", "Densities of states are of both spins, and are converged to about 5%, except beside narrow peaks and in dips. Those at the Fermi level are averaged over about 0.1 eV, so beside a steep edge they take in its tail.", "The rest of the states lies in shells that aren't named, such as most elements' outer s, or in no orbital, as between the atoms. Most metals' empty p shells aren't projected on, so their neighbours' counts and shares take in part of that weight.", "The empty d shell of Ba is projected on for the shares, and not for the counts.", "The d shell of Ba is wide enough to take in part of the neighbours' states, so its weight at the Fermi level can be too high.", "These states are calculated without spin–orbit coupling, which would split Ba 5p, Bi 6p and Pt 5d."], "values": {"filled_shells": {"Ba 5p": {"electrons_per_atom": 6.0, "centre_eV": -13.81, "lower_mark_eV": -14.1, "upper_mark_eV": -12.8}, "Pt 5d": {"electrons_per_atom": 9.0, "centre_eV": -3.61, "lower_mark_eV": -5.4, "upper_mark_eV": -1.7}, "Bi 6s": {"electrons_per_atom": 1.8, "centre_eV": -11.05, "lower_mark_eV": -12.8, "upper_mark_eV": -7.1}, "Bi 6p": {"electrons_per_atom": 3.8, "centre_eV": -2.65, "lower_mark_eV": -6.0, "upper_mark_eV": -0.7}, "As 4s": {"electrons_per_atom": 1.8, "centre_eV": -11.27, "lower_mark_eV": -13.1, "upper_mark_eV": -4.8}, "As 4p": {"electrons_per_atom": 3.8, "centre_eV": -3.79, "lower_mark_eV": -6.5, "upper_mark_eV": -1.0}}, "states_at_the_fermi_level_per_eV_per_atom": 0.32, "mean_states_per_eV_per_atom_in_ranges_from_the_fermi_level": {"−1.5 to 0 eV": 0.46, "−0.3 to 0 eV": 0.37, "0 to 0.3 eV": 0.29, "0 to 1.5 eV": 0.44}, "shares_at_the_fermi_level_percent": {"Bi 6p": 28, "As 4p": 24, "Pt 5d": 21, "Ba 5d": 14, "As 4s": 5, "Bi 6s": 2, "the rest": 7}, "states_at_the_fermi_level_per_eV_per_atom_of_its_element": {"Ba 5d": 0.18, "Pt 5d": 0.26, "Bi 6s": 0.02, "Bi 6p": 0.36, "As 4s": 0.058, "As 4p": 0.3}}, "structure": {"cell": {"a": 4.761, "b": 18.682, "c": 4.834}, "sites": [["Ba", "4c", 0, 0.1172, 0.25], ["Pt", "4c", 0, 0.2986, 0.25], ["Bi", "4c", 0, 0.45, 0.25], ["As", "4c", 0, 0.7485, 0.25]], "relaxed_in": "r²SCAN+rVV10", "starting_structure": "a calculated one from the Open Quantum Materials Database"}, "ground_state": {"method": "r²SCAN+rVV10", "program": "our DFT code", "energy_above_hull_meV_per_atom": 21, "magnetic_order": "none"}, "notes_on_the_results": {"notes": ["Within 1.5 eV of the Fermi level the density of states, per eV and atom and averaged over about 0.1 eV, is highest (0.91) at the lower end of that range. Within 1.5 eV of the Fermi level it is lowest (0.28) at +0.15 eV."]}, "run_times": {"this_property": ["Our DFT code, r²SCAN+rVV10 single point with density of states, 2 runs (8 atoms, 8×8×8 k-mesh, 14×14×14 k-mesh for the density of states): 48 to 63 s each on 16 vCPUs (Intel Xeon).", "Of these, the runs added for the analysis of the shells (methods run: r²SCAN+rVV10) used 13 vCPU-minutes.", "Of these, the runs added for the analysis of the Fermi level (methods run: r²SCAN+rVV10) used 17 vCPU-minutes.", "A calculation may also rest on runs that weren't added for it."]}}